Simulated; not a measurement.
{"material": "amorphous Hf₀.₇B₀.₃O₁.₈₅ on GaN", "family": "amorphous insulators on GaN and silicon carbide", "design": {"channel": "GaN", "host": "Hf", "guest": "B", "share": 0.3, "nitrogen": 0}, "what": "one periodic stack of amorphous Hf₀.₇B₀.₃O₁.₈₅ and GaN(0001), with two interfaces", "formula": "Ga120Hf28B12H18N120O83", "method": "Quenched from the melt with the learned potential PET-MAD, and partly relaxed in r²SCAN with the channel's inner planes held. The barriers use this stack's line-up, HSE06 edges for the channel, and dielectric-dependent PBE0 edges for the vibrating glass. The channel is two mirrored halves, whose backs are capped with hydrogen and face each other across a gap.", "check_against_measurements": {"summary": "Barriers for holes were compared with 18 photoemission values from three groups, mostly of simple oxides on GaN. A change of insulator within one group's values was 0.63 eV off, against 1.03 eV for predicting no change, but among the metal oxides alone it was hardly better than predicting no change. Barriers for electrons failed the same check (1.6 eV off, no better than no change), and oxynitrides, the interface's own dipole and the other properties are unchecked.", "properties": {"barrier for holes": {"bar": "missed, with an error in a change of 0.63 eV, where 0.5 was allowed and predicting no change gives 1.03", "least_change_taken_as_resolved": "0.65 eV"}}, "failed": {"barrier for electrons": "an error in a change of 1.63 eV, against a bar of 0.50 and 1.60 for predicting no change"}}, "known_limit": "Against 12 measured cases on GaN and SiC, ten of this method's conduction edges were within about 0.8 eV, as often high as low. MgO's was about 3 eV too low, and that of an oxide of Al and Ti 1.5 eV too high. So a change in the barrier for electrons between insulators was no better than predicting none.", "caveats": ["By our own rule, a cell is partly crystallised if its cations' strongest Bragg peak is over half a perfect crystal's. Glassy ones have 0.15 to 0.4 of it, and some lie between.", "The hybrid's gaps of these glasses can miss those of real films by about 2 eV either way. Silica's is 9.9 eV against a measured 8.9 (Afanas'ev and Stesmans, 2000), and MgO's barriers on GaN are 2.3 eV for holes and 0.1 for electrons, against a measured 1.2 and 2.8 (Supardan and colleagues, 2019)."], "against_photoemission": "This very pair wasn't compared. In the check's HfO₂ on GaN, the barrier for holes is 0.31 eV above the median of 2 series of measurements (whose values span 1.3 eV). This design may miss by another amount.", "quench_ps": 13.8, "partly_crystallised": false, "strongest_bragg_peak_of_the_cations": 0.249, "barriers_ev": {"electrons": 2.38, "holes": 1.279}, "r2scan_gap_at_one_k_point_ev": 2.244, "largest_force_left_ev_angstrom": 0.097, "structure_from_learned_potential": {"lattice_angstrom": [[9.567, 5.524, 0.0], [-9.567, 5.524, 0.0], [0.0, 0.0, 46.129]], "sites_fractional": [["Ga", 0.9929, 0.4979, 0.6082], ["Ga", 0.1643, 0.8275, 0.6087], ["Ga", 0.0071, 0.0015, 0.6075], ["Ga", 0.1629, 0.3376, 0.6095], ["Ga", 0.3313, 0.6632, 0.6051], ["Ga", 0.3313, 0.1685, 0.6066], ["Ga", 0.4942, 0.4962, 0.6086], ["Ga", 0.6722, 0.839, 0.608], ["Ga", 0.5046, 0.0086, 0.6065], ["Ga", 0.6659, 0.3329, 0.608], ["Ga", 0.8333, 0.6709, 0.6119], ["Ga", 0.843, 0.1675, 0.6085], ["N", 0.1631, 0.6621, 0.5939], ["N", 0.3325, 0.9992, 0.595], ["N", 0.1668, 0.1727, 0.5942], ["N", 0.3311, 0.4968, 0.5931], ["N", 0.5022, 0.8385, 0.5947], ["N", 0.4998, 0.3323, 0.5939], ["N", 0.6645, 0.6667, 0.5965], ["N", 0.8395, 0.0001, 0.594], ["N", 0.6751, 0.17, 0.5945], ["N", 0.8271, 0.5043, 0.5951], ["N", 0.9989, 0.8307, 0.5945], ["N", 0.9996, 0.3355, 0.5934], ["Ga", 0.1655, 0.6656, 0.5518], ["Ga", 0.3326, 0.9993, 0.552], ["Ga", 0.1662, 0.1681, 0.5519], ["Ga", 0.3327, 0.4984, 0.5515], ["Ga", 0.5008, 0.8342, 0.5518], ["Ga", 0.5003, 0.3336, 0.5518], ["Ga", 0.667, 0.6663, 0.553], ["Ga", 0.8345, 0.0003, 0.5519], ["Ga", 0.6689, 0.1678, 0.5519], ["Ga", 0.8325, 0.5013, 0.5525], ["Ga", 0.9991, 0.8322, 0.5523], ["Ga", 0.0005, 0.3338, 0.5519], ["N", 0.0, 0.5, 0.5381], ["N", 0.1667, 0.8333, 0.5381], ["N", 0.0, 0.0, 0.5381], ["N", 0.1667, 0.3333, 0.5381], ["N", 0.3333, 0.6667, 0.5381], ["N", 0.3333, 0.1667, 0.5381], ["N", 0.5, 0.5, 0.5381], ["N", 0.6667, 0.8333, 0.5381], ["N", 0.5, 0.0, 0.5381], ["N", 0.6667, 0.3333, 0.5381], ["N", 0.8333, 0.6667, 0.5381], ["N", 0.8333, 0.1667, 0.5381], ["Ga", 0.0, 0.5, 0.4956], ["Ga", 0.1667, 0.8333, 0.4956], ["Ga", 0.0, 0.0, 0.4956], ["Ga", 0.1667, 0.3333, 0.4956], ["Ga", 0.3333, 0.6667, 0.4956], ["Ga", 0.3333, 0.1667, 0.4956], ["Ga", 0.5, 0.5, 0.4956], ["Ga", 0.6667, 0.8333, 0.4956], ["Ga", 0.5, 0.0, 0.4956], ["Ga", 0.6667, 0.3333, 0.4956], ["Ga", 0.8333, 0.6667, 0.4956], ["Ga", 0.8333, 0.1667, 0.4956], ["N", 0.1667, 0.6667, 0.4818], ["N", 0.3333, 1.0, 0.4818], ["N", 0.1667, 0.1667, 0.4818], ["N", 0.3333, 0.5, 0.4818], ["N", 0.5, 0.8333, 0.4818], ["N", 0.5, 0.3333, 0.4818], ["N", 0.6667, 0.6667, 0.4818], ["N", 0.8333, 1.0, 0.4818], ["N", 0.6667, 0.1667, 0.4818], ["N", 0.8333, 0.5, 0.4818], ["N", 0.0, 0.8333, 0.4818], ["N", 1.0, 0.3333, 0.4818], ["Ga", 0.1667, 0.6667, 0.4393], ["Ga", 0.3333, 1.0, 0.4393], ["Ga", 0.1667, 0.1667, 0.4393], ["Ga", 0.3333, 0.5, 0.4393], ["Ga", 0.5, 0.8333, 0.4393], ["Ga", 0.5, 0.3333, 0.4393], ["Ga", 0.6667, 0.6667, 0.4393], ["Ga", 0.8333, 1.0, 0.4393], ["Ga", 0.6667, 0.1667, 0.4393], ["Ga", 0.8333, 0.5, 0.4393], ["Ga", 0.0, 0.8333, 0.4393], ["Ga", 1.0, 0.3333, 0.4393], ["N", 0.0, 0.5, 0.4255], ["N", 0.1667, 0.8333, 0.4255], ["N", 0.0, 0.0, 0.4255], ["N", 0.1667, 0.3333, 0.4255], ["N", 0.3333, 0.6667, 0.4255], ["N", 0.3333, 0.1667, 0.4255], ["N", 0.5, 0.5, 0.4255], ["N", 0.6667, 0.8333, 0.4255], ["N", 0.5, 0.0, 0.4255], ["N", 0.6667, 0.3333, 0.4255], ["N", 0.8333, 0.6667, 0.4255], ["N", 0.8333, 0.1667, 0.4255], ["Ga", 0.0, 0.5, 0.383], ["Ga", 0.1667, 0.8333, 0.383], ["Ga", 0.0, 0.0, 0.383], ["Ga", 0.1667, 0.3333, 0.383], ["Ga", 0.3333, 0.6667, 0.383], ["Ga", 0.3333, 0.1667, 0.383], ["Ga", 0.5, 0.5, 0.383], ["Ga", 0.6667, 0.8333, 0.383], ["Ga", 0.5, 0.0, 0.383], ["Ga", 0.6667, 0.3333, 0.383], ["Ga", 0.8333, 0.6667, 0.383], ["Ga", 0.8333, 0.1667, 0.383], ["N", 0.1667, 0.6667, 0.3692], ["N", 0.3333, 1.0, 0.3692], ["N", 0.1667, 0.1667, 0.3692], ["N", 0.3333, 0.5, 0.3692], ["N", 0.5, 0.8333, 0.3692], ["N", 0.5, 0.3333, 0.3692], ["N", 0.6667, 0.6667, 0.3692], ["N", 0.8333, 1.0, 0.3692], ["N", 0.6667, 0.1667, 0.3692], ["N", 0.8333, 0.5, 0.3692], ["N", 0.0, 0.8333, 0.3692], ["N", 1.0, 0.3333, 0.3692], ["H", 0.3333, 1.0, 0.347], ["H", 0.1667, 0.1667, 0.347], ["H", 0.3333, 0.5, 0.347], ["H", 0.5, 0.8333, 0.347], ["H", 0.6667, 0.6667, 0.347], ["H", 0.6667, 0.1667, 0.347], ["H", 0.8333, 0.5, 0.347], ["H", 0.0, 0.8333, 0.347], ["H", 1.0, 0.3333, 0.347], ["Ga", 0.0014, 0.5047, 0.0003], ["Ga", 0.1708, 0.8344, 0.9984], ["Ga", 0.9997, 0.9985, 0.0001], ["Ga", 0.166, 0.3333, 0.0011], ["Ga", 0.3323, 0.666, 0.9997], ["Ga", 0.3357, 0.1693, 0.9992], ["Ga", 0.4988, 0.5022, 0.0011], ["Ga", 0.6745, 0.8447, 0.9983], ["Ga", 0.5039, 0.002, 0.9995], ["Ga", 0.6642, 0.328, 0.0032], ["Ga", 0.827, 0.6602, 0.9993], ["Ga", 0.8365, 0.1739, 0.9999], ["N", 0.1674, 0.6688, 0.0142], ["N", 0.3363, 0.0022, 0.0133], ["N", 0.167, 0.1647, 0.0136], ["N", 0.3333, 0.5003, 0.0141], ["N", 0.5028, 0.8333, 0.0123], ["N", 0.4995, 0.3358, 0.0145], ["N", 0.6674, 0.6736, 0.0125], ["N", 0.837, 0.0062, 0.0141], ["N", 0.6676, 0.1628, 0.0154], ["N", 0.8326, 0.4997, 0.0146], ["N", 0.9982, 0.8283, 0.0119], ["N", 0.0015, 0.3388, 0.0142], ["Ga", 0.1667, 0.6671, 0.0562], ["Ga", 0.3339, 0.0003, 0.0557], ["Ga", 0.1669, 0.1661, 0.056], ["Ga", 0.3333, 0.5002, 0.0564], ["Ga", 0.5008, 0.8335, 0.0555], ["Ga", 0.4993, 0.3332, 0.0566], ["Ga", 0.6672, 0.6684, 0.0558], ["Ga", 0.8337, 0.0009, 0.0561], ["Ga", 0.6669, 0.1653, 0.0569], ["Ga", 0.8339, 0.5005, 0.0566], ["Ga", 0.0002, 0.8324, 0.0553], ["Ga", 0.9998, 0.334, 0.0564], ["N", 0.0, 0.5, 0.0702], ["N", 0.1667, 0.8333, 0.0702], ["N", 0.0, 0.0, 0.0702], ["N", 0.1667, 0.3333, 0.0702], ["N", 0.3333, 0.6667, 0.0702], ["N", 0.3333, 0.1667, 0.0702], ["N", 0.5, 0.5, 0.0702], ["N", 0.6667, 0.8333, 0.0702], ["N", 0.5, 0.0, 0.0702], ["N", 0.6667, 0.3333, 0.0702], ["N", 0.8333, 0.6667, 0.0702], ["N", 0.8333, 0.1667, 0.0702], ["Ga", 0.0, 0.5, 0.1126], ["Ga", 0.1667, 0.8333, 0.1126], ["Ga", 0.0, 0.0, 0.1126], ["Ga", 0.1667, 0.3333, 0.1126], ["Ga", 0.3333, 0.6667, 0.1126], ["Ga", 0.3333, 0.1667, 0.1126], ["Ga", 0.5, 0.5, 0.1126], ["Ga", 0.6667, 0.8333, 0.1126], ["Ga", 0.5, 0.0, 0.1126], ["Ga", 0.6667, 0.3333, 0.1126], ["Ga", 0.8333, 0.6667, 0.1126], ["Ga", 0.8333, 0.1667, 0.1126], ["N", 0.1667, 0.6667, 0.1265], ["N", 0.3333, 1.0, 0.1265], ["N", 0.1667, 0.1667, 0.1265], ["N", 0.3333, 0.5, 0.1265], ["N", 0.5, 0.8333, 0.1265], ["N", 0.5, 0.3333, 0.1265], ["N", 0.6667, 0.6667, 0.1265], ["N", 0.8333, 1.0, 0.1265], ["N", 0.6667, 0.1667, 0.1265], ["N", 0.8333, 0.5, 0.1265], ["N", 0.0, 0.8333, 0.1265], ["N", 1.0, 0.3333, 0.1265], ["Ga", 0.1667, 0.6667, 0.1689], ["Ga", 0.3333, 1.0, 0.1689], ["Ga", 0.1667, 0.1667, 0.1689], ["Ga", 0.3333, 0.5, 0.1689], ["Ga", 0.5, 0.8333, 0.1689], ["Ga", 0.5, 0.3333, 0.1689], ["Ga", 0.6667, 0.6667, 0.1689], ["Ga", 0.8333, 1.0, 0.1689], ["Ga", 0.6667, 0.1667, 0.1689], ["Ga", 0.8333, 0.5, 0.1689], ["Ga", 0.0, 0.8333, 0.1689], ["Ga", 1.0, 0.3333, 0.1689], ["N", 0.0, 0.5, 0.1828], ["N", 0.1667, 0.8333, 0.1828], ["N", 0.0, 0.0, 0.1828], ["N", 0.1667, 0.3333, 0.1828], ["N", 0.3333, 0.6667, 0.1828], ["N", 0.3333, 0.1667, 0.1828], ["N", 0.5, 0.5, 0.1828], ["N", 0.6667, 0.8333, 0.1828], ["N", 0.5, 0.0, 0.1828], ["N", 0.6667, 0.3333, 0.1828], ["N", 0.8333, 0.6667, 0.1828], ["N", 0.8333, 0.1667, 0.1828], ["Ga", 0.0, 0.5, 0.2252], ["Ga", 0.1667, 0.8333, 0.2252], ["Ga", 0.0, 0.0, 0.2252], ["Ga", 0.1667, 0.3333, 0.2252], ["Ga", 0.3333, 0.6667, 0.2252], ["Ga", 0.3333, 0.1667, 0.2252], ["Ga", 0.5, 0.5, 0.2252], ["Ga", 0.6667, 0.8333, 0.2252], ["Ga", 0.5, 0.0, 0.2252], ["Ga", 0.6667, 0.3333, 0.2252], ["Ga", 0.8333, 0.6667, 0.2252], ["Ga", 0.8333, 0.1667, 0.2252], ["N", 0.1667, 0.6667, 0.2391], ["N", 0.3333, 1.0, 0.2391], ["N", 0.1667, 0.1667, 0.2391], ["N", 0.3333, 0.5, 0.2391], ["N", 0.5, 0.8333, 0.2391], ["N", 0.5, 0.3333, 0.2391], ["N", 0.6667, 0.6667, 0.2391], ["N", 0.8333, 1.0, 0.2391], ["N", 0.6667, 0.1667, 0.2391], ["N", 0.8333, 0.5, 0.2391], ["N", 0.0, 0.8333, 0.2391], ["N", 1.0, 0.3333, 0.2391], ["H", 0.3333, 1.0, 0.2612], ["H", 0.1667, 0.1667, 0.2612], ["H", 0.3333, 0.5, 0.2612], ["H", 0.5, 0.8333, 0.2612], ["H", 0.6667, 0.6667, 0.2612], ["H", 0.6667, 0.1667, 0.2612], ["H", 0.8333, 0.5, 0.2612], ["H", 0.0, 0.8333, 0.2612], ["H", 1.0, 0.3333, 0.2612], ["O", 0.2366, 0.6008, 0.8469], ["Hf", 0.256, 0.4623, 0.8787], ["O", 0.1663, 0.6696, 0.7668], ["Hf", 0.7641, 0.3264, 0.8074], ["O", 0.6673, 0.3013, 0.9647], ["O", 0.0902, 0.9389, 0.7573], ["O", 0.1005, 0.1634, 0.8039], ["O", 0.458, 0.4542, 0.6472], ["O", 0.154, 0.3242, 0.9619], ["O", 0.5246, 0.6655, 0.6847], ["Hf", 0.9654, 0.5915, 0.7405], ["O", 0.973, 0.9827, 0.9604], ["O", 0.6023, 0.4893, 0.7814], ["O", 0.7127, 0.4793, 0.8697], ["O", 0.0714, 0.4543, 0.9088], ["O", 0.3482, 0.7635, 0.6976], ["Hf", 0.9235, 0.2068, 0.7493], ["O", 0.7277, 0.2033, 0.6801], ["O", 0.3161, 0.3265, 0.6939], ["O", 0.6718, 0.7224, 0.7321], ["O", 0.6047, 0.2696, 0.7735], ["Hf", 0.5024, 0.7413, 0.7276], ["Hf", 0.8033, 0.4249, 0.938], ["O", 0.5162, 0.0304, 0.9058], ["Hf", 0.0236, 0.2701, 0.931], ["O", 0.6377, 0.6557, 0.8399], ["Hf", 0.9388, 0.1809, 0.8291], ["B", 0.5369, 0.3379, 0.7884], ["Hf", 0.1833, 0.6539, 0.9334], ["B", 0.7218, 0.558, 0.766], ["O", 0.3058, 0.1533, 0.647], ["O", 0.899, 0.7035, 0.7132], ["Hf", 0.3816, 0.3142, 0.9239], ["O", 0.8825, 0.0183, 0.7547], ["B", 0.2062, 0.6694, 0.6963], ["O", 0.5398, 0.0292, 0.6491], ["B", 0.627, 0.1694, 0.6599], ["O", 0.7944, 0.2651, 0.9105], ["O", 0.3394, 0.4215, 0.8377], ["O", 0.9002, 0.5598, 0.9], ["O", 0.4195, 0.805, 0.7578], ["O", 0.0378, 0.3155, 0.8634], ["Hf", 0.9694, 0.3545, 0.6746], ["Hf", 0.0877, 0.5832, 0.8104], ["O", 0.8107, 0.7193, 0.8864], ["O", 0.7229, 0.9065, 0.957], ["O", 0.6301, 0.8882, 0.8957], ["O", 0.7348, 0.1626, 0.7401], ["B", 0.3572, 0.7011, 0.8331], ["O", 0.1508, 0.346, 0.7513], ["O", 0.1795, 0.0105, 0.6872], ["O", 0.8397, 0.7002, 0.653], ["O", 0.3637, 0.6632, 0.644], ["O", 0.1973, 0.2974, 0.908], ["Hf", 0.2027, 0.0738, 0.7876], ["B", 0.8626, 0.9751, 0.9469], ["O", 0.8753, 0.8958, 0.6958], ["Hf", 0.7092, 0.6617, 0.6894], ["O", 0.882, 0.0539, 0.9214], ["O", 0.6395, 0.4645, 0.692], ["O", 0.3342, 0.8974, 0.852], ["B", 0.6304, 0.5158, 0.949], ["Hf", 0.3207, 0.4863, 0.6748], ["O", 0.262, 0.8307, 0.9091], ["O", 0.1133, 0.7084, 0.7057], ["O", 0.8483, 0.197, 0.9598], ["Hf", 0.2569, 0.3762, 0.7985], ["O", 0.9924, 0.5241, 0.9592], ["Hf", 0.9022, 0.3862, 0.8743], ["O", 0.506, 0.4942, 0.9602], ["B", 0.3076, 0.7349, 0.7745], ["B", 0.2762, 0.466, 0.7464], ["O", 0.3294, 0.6436, 0.9011], ["Hf", 0.3575, 0.0107, 0.9341], ["Hf", 0.7197, 0.8183, 0.866], ["O", 0.5187, 0.007, 0.9589], ["O", 0.9296, 0.4521, 0.6452], ["Hf", 0.5438, 0.4627, 0.8495], ["O", 0.8865, 0.1635, 0.6473], ["O", 0.158, 0.5361, 0.6864], ["O", 0.8494, 0.9877, 0.8445], ["O", 0.6856, 0.8781, 0.6479], ["O", 0.618, 0.4376, 0.925], ["O", 0.4388, 0.4531, 0.8876], ["O", 0.2512, 0.0043, 0.8202], ["Hf", 0.4222, 0.8444, 0.8834], ["O", 0.8381, 0.6892, 0.7703], ["O", 0.3215, 0.7144, 0.8043], ["Hf", 0.8923, 0.8544, 0.7425], ["O", 0.9145, 0.4828, 0.836], ["O", 0.7459, 0.489, 0.7436], ["O", 0.6208, 0.92, 0.7018], ["O", 0.9532, 0.1958, 0.7042], ["O", 0.7653, 0.5917, 0.96], ["O", 0.1183, 0.7625, 0.8263], ["Hf", 0.6802, 0.0486, 0.9288], ["Hf", 0.6748, 0.2893, 0.7274], ["O", 0.2005, 0.8388, 0.959], ["O", 0.9082, 0.4207, 0.7167], ["O", 0.4981, 0.1908, 0.7065], ["O", 0.0524, 0.9973, 0.6466], ["O", 0.3597, 0.1517, 0.9055], ["O", 0.6016, 0.2669, 0.6464], ["O", 0.3082, 0.65, 0.9608], ["O", 0.3617, 0.5292, 0.77], ["O", 0.7841, 0.2265, 0.8449], ["O", 0.5781, 0.3371, 0.8196], ["B", 0.233, 0.8854, 0.834], ["O", 0.3449, 0.1692, 0.9591], ["Hf", 0.8125, 0.0283, 0.6819], ["Hf", 0.0338, 0.8142, 0.6775], ["Hf", 0.4967, 0.8336, 0.6654], ["O", 0.1494, 0.3667, 0.649], ["O", 0.4822, 0.7707, 0.8465], ["O", 0.3777, 0.2682, 0.7848], ["Hf", 0.4611, 0.299, 0.6775], ["B", 0.8073, 0.5938, 0.8854], ["O", 0.1459, 0.7937, 0.6473], ["B", 0.1811, 0.0622, 0.6606], ["O", 0.9167, 0.4799, 0.781], ["O", 0.0991, 0.4007, 0.8086], ["O", 0.3329, 0.5391, 0.7214], ["O", 0.8469, 0.2051, 0.7927]]}, "structure_after_r2scan": {"lattice_angstrom": [[9.567, 5.524, 0.0], [-9.567, 5.524, 0.0], [0.0, 0.0, 46.129]], "sites_fractional": [["Ga", 0.9928, 0.4969, 0.6087], ["Ga", 0.1644, 0.8281, 0.6087], ["Ga", 0.0038, 0.0035, 0.6076], ["Ga", 0.1626, 0.337, 0.6097], ["Ga", 0.3319, 0.6631, 0.6059], ["Ga", 0.3287, 0.1665, 0.607], ["Ga", 0.4937, 0.4943, 0.6092], ["Ga", 0.6722, 0.8368, 0.6067], ["Ga", 0.5053, 0.0081, 0.6069], ["Ga", 0.6625, 0.3311, 0.6078], ["Ga", 0.8336, 0.669, 0.6124], ["Ga", 0.8411, 0.1677, 0.6082], ["N", 0.1634, 0.6622, 0.5944], ["N", 0.3331, 0.9991, 0.5952], ["N", 0.1655, 0.1717, 0.594], ["N", 0.3316, 0.4968, 0.5936], ["N", 0.5022, 0.8381, 0.5946], ["N", 0.497, 0.3304, 0.5939], ["N", 0.6648, 0.6641, 0.5964], ["N", 0.8379, 0.0011, 0.5934], ["N", 0.6737, 0.1699, 0.5942], ["N", 0.8267, 0.5023, 0.5954], ["N", 0.9983, 0.8326, 0.5953], ["N", 0.9996, 0.3354, 0.5935], ["Ga", 0.1656, 0.6655, 0.5521], ["Ga", 0.3329, 0.9995, 0.5521], ["Ga", 0.1662, 0.1682, 0.5519], ["Ga", 0.3328, 0.4983, 0.5519], ["Ga", 0.5005, 0.8342, 0.5518], ["Ga", 0.4997, 0.3334, 0.5519], ["Ga", 0.6669, 0.6654, 0.553], ["Ga", 0.8346, 0.0008, 0.5515], ["Ga", 0.6686, 0.1677, 0.5518], ["Ga", 0.8324, 0.5011, 0.5527], ["Ga", 0.9988, 0.8325, 0.5527], ["Ga", 0.0006, 0.3339, 0.552], ["N", 0.0, 0.5, 0.5381], ["N", 0.1667, 0.8333, 0.5381], ["N", 0.0, 0.0, 0.5381], ["N", 0.1667, 0.3333, 0.5381], ["N", 0.3333, 0.6667, 0.5381], ["N", 0.3333, 0.1667, 0.5381], ["N", 0.5, 0.5, 0.5381], ["N", 0.6667, 0.8333, 0.5381], ["N", 0.5, 0.0, 0.5381], ["N", 0.6667, 0.3333, 0.5381], ["N", 0.8333, 0.6667, 0.5381], ["N", 0.8333, 0.1667, 0.5381], ["Ga", 0.0, 0.5, 0.4956], ["Ga", 0.1667, 0.8333, 0.4956], ["Ga", 0.0, 0.0, 0.4956], ["Ga", 0.1667, 0.3333, 0.4956], ["Ga", 0.3333, 0.6667, 0.4956], ["Ga", 0.3333, 0.1667, 0.4956], ["Ga", 0.5, 0.5, 0.4956], ["Ga", 0.6667, 0.8333, 0.4956], ["Ga", 0.5, 0.0, 0.4956], ["Ga", 0.6667, 0.3333, 0.4956], ["Ga", 0.8333, 0.6667, 0.4956], ["Ga", 0.8333, 0.1667, 0.4956], ["N", 0.1667, 0.6667, 0.4818], ["N", 0.3333, 1.0, 0.4818], ["N", 0.1667, 0.1667, 0.4818], ["N", 0.3333, 0.5, 0.4818], ["N", 0.5, 0.8333, 0.4818], ["N", 0.5, 0.3333, 0.4818], ["N", 0.6667, 0.6667, 0.4818], ["N", 0.8333, 1.0, 0.4818], ["N", 0.6667, 0.1667, 0.4818], ["N", 0.8333, 0.5, 0.4818], ["N", 0.0, 0.8333, 0.4818], ["N", 1.0, 0.3333, 0.4818], ["Ga", 0.1667, 0.6667, 0.4393], ["Ga", 0.3333, 1.0, 0.4393], ["Ga", 0.1667, 0.1667, 0.4393], ["Ga", 0.3333, 0.5, 0.4393], ["Ga", 0.5, 0.8333, 0.4393], ["Ga", 0.5, 0.3333, 0.4393], ["Ga", 0.6667, 0.6667, 0.4393], ["Ga", 0.8333, 1.0, 0.4393], ["Ga", 0.6667, 0.1667, 0.4393], ["Ga", 0.8333, 0.5, 0.4393], ["Ga", 0.0, 0.8333, 0.4393], ["Ga", 1.0, 0.3333, 0.4393], ["N", 0.0, 0.5, 0.4255], ["N", 0.1667, 0.8333, 0.4255], ["N", 0.0, 0.0, 0.4255], ["N", 0.1667, 0.3333, 0.4255], ["N", 0.3333, 0.6667, 0.4255], ["N", 0.3333, 0.1667, 0.4255], ["N", 0.5, 0.5, 0.4255], ["N", 0.6667, 0.8333, 0.4255], ["N", 0.5, 0.0, 0.4255], ["N", 0.6667, 0.3333, 0.4255], ["N", 0.8333, 0.6667, 0.4255], ["N", 0.8333, 0.1667, 0.4255], ["Ga", 0.0, 0.5, 0.383], ["Ga", 0.1667, 0.8333, 0.383], ["Ga", 0.0, 0.0, 0.383], ["Ga", 0.1667, 0.3333, 0.383], ["Ga", 0.3333, 0.6667, 0.383], ["Ga", 0.3333, 0.1667, 0.383], ["Ga", 0.5, 0.5, 0.383], ["Ga", 0.6667, 0.8333, 0.383], ["Ga", 0.5, 0.0, 0.383], ["Ga", 0.6667, 0.3333, 0.383], ["Ga", 0.8333, 0.6667, 0.383], ["Ga", 0.8333, 0.1667, 0.383], ["N", 0.1667, 0.6667, 0.3692], ["N", 0.3333, 1.0, 0.3692], ["N", 0.1667, 0.1667, 0.3692], ["N", 0.3333, 0.5, 0.3692], ["N", 0.5, 0.8333, 0.3692], ["N", 0.5, 0.3333, 0.3692], ["N", 0.6667, 0.6667, 0.3692], ["N", 0.8333, 1.0, 0.3692], ["N", 0.6667, 0.1667, 0.3692], ["N", 0.8333, 0.5, 0.3692], ["N", 0.0, 0.8333, 0.3692], ["N", 1.0, 0.3333, 0.3692], ["H", 0.3333, 1.0, 0.347], ["H", 0.1667, 0.1667, 0.347], ["H", 0.3333, 0.5, 0.347], ["H", 0.5, 0.8333, 0.347], ["H", 0.6667, 0.6667, 0.347], ["H", 0.6667, 0.1667, 0.347], ["H", 0.8333, 0.5, 0.347], ["H", 0.0, 0.8333, 0.347], ["H", 1.0, 0.3333, 0.347], ["Ga", 0.0013, 0.5049, 0.0017], ["Ga", 0.1698, 0.8325, 0.9985], ["Ga", 0.9993, 0.9984, 0.0002], ["Ga", 0.1659, 0.332, 0.0015], ["Ga", 0.3321, 0.6647, 0.9995], ["Ga", 0.3357, 0.1672, 0.999], ["Ga", 0.4995, 0.4998, 0.0003], ["Ga", 0.6737, 0.8427, 0.9986], ["Ga", 0.5036, 0.0014, 0.9992], ["Ga", 0.6649, 0.3282, 0.0035], ["Ga", 0.8265, 0.6572, 0.9986], ["Ga", 0.8361, 0.1748, 0.9989], ["N", 0.1691, 0.6688, 0.0146], ["N", 0.3361, 0.0007, 0.0132], ["N", 0.1674, 0.1633, 0.0137], ["N", 0.3345, 0.4995, 0.0138], ["N", 0.5024, 0.8326, 0.0122], ["N", 0.4989, 0.3338, 0.0145], ["N", 0.6671, 0.6715, 0.0124], ["N", 0.8367, 0.0068, 0.0138], ["N", 0.6676, 0.1616, 0.0152], ["N", 0.8322, 0.4992, 0.0152], ["N", 0.9971, 0.8274, 0.0117], ["N", 0.001, 0.3374, 0.0144], ["Ga", 0.1672, 0.6674, 0.0563], ["Ga", 0.3339, 0.0002, 0.0556], ["Ga", 0.1671, 0.1659, 0.056], ["Ga", 0.3337, 0.5003, 0.0561], ["Ga", 0.5006, 0.8334, 0.0554], ["Ga", 0.499, 0.333, 0.0565], ["Ga", 0.6671, 0.6679, 0.0555], ["Ga", 0.8337, 0.0014, 0.056], ["Ga", 0.6669, 0.165, 0.0567], ["Ga", 0.8336, 0.5005, 0.0568], ["Ga", 0.9997, 0.8319, 0.0552], ["Ga", 0.9994, 0.3335, 0.0564], ["N", 0.0, 0.5, 0.0702], ["N", 0.1667, 0.8333, 0.0702], ["N", 0.0, 0.0, 0.0702], ["N", 0.1667, 0.3333, 0.0702], ["N", 0.3333, 0.6667, 0.0702], ["N", 0.3333, 0.1667, 0.0702], ["N", 0.5, 0.5, 0.0702], ["N", 0.6667, 0.8333, 0.0702], ["N", 0.5, 0.0, 0.0702], ["N", 0.6667, 0.3333, 0.0702], ["N", 0.8333, 0.6667, 0.0702], ["N", 0.8333, 0.1667, 0.0702], ["Ga", 0.0, 0.5, 0.1126], ["Ga", 0.1667, 0.8333, 0.1126], ["Ga", 0.0, 0.0, 0.1126], ["Ga", 0.1667, 0.3333, 0.1126], ["Ga", 0.3333, 0.6667, 0.1126], ["Ga", 0.3333, 0.1667, 0.1126], ["Ga", 0.5, 0.5, 0.1126], ["Ga", 0.6667, 0.8333, 0.1126], ["Ga", 0.5, 0.0, 0.1126], ["Ga", 0.6667, 0.3333, 0.1126], ["Ga", 0.8333, 0.6667, 0.1126], ["Ga", 0.8333, 0.1667, 0.1126], ["N", 0.1667, 0.6667, 0.1265], ["N", 0.3333, 1.0, 0.1265], ["N", 0.1667, 0.1667, 0.1265], ["N", 0.3333, 0.5, 0.1265], ["N", 0.5, 0.8333, 0.1265], ["N", 0.5, 0.3333, 0.1265], ["N", 0.6667, 0.6667, 0.1265], ["N", 0.8333, 1.0, 0.1265], ["N", 0.6667, 0.1667, 0.1265], ["N", 0.8333, 0.5, 0.1265], ["N", 0.0, 0.8333, 0.1265], ["N", 1.0, 0.3333, 0.1265], ["Ga", 0.1667, 0.6667, 0.1689], ["Ga", 0.3333, 1.0, 0.1689], ["Ga", 0.1667, 0.1667, 0.1689], ["Ga", 0.3333, 0.5, 0.1689], ["Ga", 0.5, 0.8333, 0.1689], ["Ga", 0.5, 0.3333, 0.1689], ["Ga", 0.6667, 0.6667, 0.1689], ["Ga", 0.8333, 1.0, 0.1689], ["Ga", 0.6667, 0.1667, 0.1689], ["Ga", 0.8333, 0.5, 0.1689], ["Ga", 0.0, 0.8333, 0.1689], ["Ga", 1.0, 0.3333, 0.1689], ["N", 0.0, 0.5, 0.1828], ["N", 0.1667, 0.8333, 0.1828], ["N", 0.0, 0.0, 0.1828], ["N", 0.1667, 0.3333, 0.1828], ["N", 0.3333, 0.6667, 0.1828], ["N", 0.3333, 0.1667, 0.1828], ["N", 0.5, 0.5, 0.1828], ["N", 0.6667, 0.8333, 0.1828], ["N", 0.5, 0.0, 0.1828], ["N", 0.6667, 0.3333, 0.1828], ["N", 0.8333, 0.6667, 0.1828], ["N", 0.8333, 0.1667, 0.1828], ["Ga", 0.0, 0.5, 0.2252], ["Ga", 0.1667, 0.8333, 0.2252], ["Ga", 0.0, 0.0, 0.2252], ["Ga", 0.1667, 0.3333, 0.2252], ["Ga", 0.3333, 0.6667, 0.2252], ["Ga", 0.3333, 0.1667, 0.2252], ["Ga", 0.5, 0.5, 0.2252], ["Ga", 0.6667, 0.8333, 0.2252], ["Ga", 0.5, 0.0, 0.2252], ["Ga", 0.6667, 0.3333, 0.2252], ["Ga", 0.8333, 0.6667, 0.2252], ["Ga", 0.8333, 0.1667, 0.2252], ["N", 0.1667, 0.6667, 0.2391], ["N", 0.3333, 1.0, 0.2391], ["N", 0.1667, 0.1667, 0.2391], ["N", 0.3333, 0.5, 0.2391], ["N", 0.5, 0.8333, 0.2391], ["N", 0.5, 0.3333, 0.2391], ["N", 0.6667, 0.6667, 0.2391], ["N", 0.8333, 1.0, 0.2391], ["N", 0.6667, 0.1667, 0.2391], ["N", 0.8333, 0.5, 0.2391], ["N", 0.0, 0.8333, 0.2391], ["N", 1.0, 0.3333, 0.2391], ["H", 0.3333, 1.0, 0.2612], ["H", 0.1667, 0.1667, 0.2612], ["H", 0.3333, 0.5, 0.2612], ["H", 0.5, 0.8333, 0.2612], ["H", 0.6667, 0.6667, 0.2612], ["H", 0.6667, 0.1667, 0.2612], ["H", 0.8333, 0.5, 0.2612], ["H", 0.0, 0.8333, 0.2612], ["H", 1.0, 0.3333, 0.2612], ["O", 0.2484, 0.5754, 0.8437], ["Hf", 0.2611, 0.4374, 0.8758], ["O", 0.1723, 0.6513, 0.7673], ["Hf", 0.7634, 0.2996, 0.8053], ["O", 0.6687, 0.3023, 0.9653], ["O", 0.0853, 0.9089, 0.7563], ["O", 0.0971, 0.1318, 0.8032], ["O", 0.4599, 0.4479, 0.6479], ["O", 0.1528, 0.3189, 0.9626], ["O", 0.5302, 0.658, 0.6844], ["Hf", 0.97, 0.574, 0.741], ["O", 0.9739, 0.9917, 0.9604], ["O", 0.5944, 0.4626, 0.7805], ["O", 0.7141, 0.4518, 0.8684], ["O", 0.0299, 0.4227, 0.9147], ["O", 0.3598, 0.7613, 0.6972], ["Hf", 0.923, 0.1904, 0.7485], ["O", 0.7232, 0.219, 0.681], ["O", 0.3104, 0.3193, 0.6943], ["O", 0.6697, 0.7019, 0.7318], ["O", 0.6016, 0.246, 0.7722], ["Hf", 0.5126, 0.7386, 0.7265], ["Hf", 0.8142, 0.4031, 0.9381], ["O", 0.5017, 0.0028, 0.905], ["Hf", 0.027, 0.2505, 0.931], ["O", 0.6336, 0.6295, 0.8374], ["Hf", 0.9356, 0.1596, 0.8298], ["B", 0.5344, 0.3118, 0.7874], ["Hf", 0.1716, 0.6357, 0.9341], ["B", 0.7173, 0.5355, 0.7663], ["O", 0.2879, 0.1427, 0.647], ["O", 0.8944, 0.6771, 0.7141], ["Hf", 0.394, 0.3081, 0.9238], ["O", 0.8814, 0.0005, 0.7527], ["B", 0.2164, 0.6675, 0.6967], ["O", 0.5499, 0.0289, 0.6494], ["B", 0.6262, 0.1706, 0.6599], ["O", 0.7636, 0.2362, 0.9078], ["O", 0.3376, 0.3859, 0.8366], ["O", 0.892, 0.5417, 0.9006], ["O", 0.4245, 0.7921, 0.7572], ["O", 0.0321, 0.2984, 0.8654], ["Hf", 0.9661, 0.3489, 0.6751], ["Hf", 0.0908, 0.5556, 0.8102], ["O", 0.7892, 0.6891, 0.8857], ["O", 0.7193, 0.9001, 0.9578], ["O", 0.6182, 0.8618, 0.8962], ["O", 0.7397, 0.1583, 0.7393], ["B", 0.3672, 0.6851, 0.8316], ["O", 0.1488, 0.3352, 0.75], ["O", 0.1628, 0.0043, 0.6868], ["O", 0.8402, 0.6871, 0.6538], ["O", 0.3702, 0.6647, 0.6444], ["O", 0.2051, 0.2914, 0.9083], ["Hf", 0.2005, 0.045, 0.7861], ["B", 0.8563, 0.968, 0.947], ["O", 0.8811, 0.8701, 0.6965], ["Hf", 0.7065, 0.6385, 0.6898], ["O", 0.8712, 0.04, 0.9208], ["O", 0.6323, 0.4401, 0.6936], ["O", 0.3304, 0.8697, 0.8517], ["B", 0.6385, 0.5074, 0.9487], ["Hf", 0.3229, 0.4833, 0.6753], ["O", 0.253, 0.8099, 0.9093], ["O", 0.1251, 0.7078, 0.7069], ["O", 0.8477, 0.2034, 0.9583], ["Hf", 0.2535, 0.345, 0.7977], ["O", 0.9929, 0.5271, 0.9616], ["Hf", 0.885, 0.3633, 0.8741], ["O", 0.5111, 0.4837, 0.9597], ["B", 0.3143, 0.7221, 0.7746], ["B", 0.2762, 0.4568, 0.7468], ["O", 0.3025, 0.6084, 0.8997], ["Hf", 0.3509, 0.9957, 0.9336], ["Hf", 0.7022, 0.7913, 0.8645], ["O", 0.5164, 0.0036, 0.9585], ["O", 0.9383, 0.4575, 0.6461], ["Hf", 0.547, 0.4394, 0.8478], ["O", 0.8748, 0.1635, 0.6473], ["O", 0.1643, 0.5337, 0.687], ["O", 0.8409, 0.9652, 0.8453], ["O", 0.6943, 0.8703, 0.6464], ["O", 0.6254, 0.4289, 0.9246], ["O", 0.4456, 0.4414, 0.8861], ["O", 0.2475, 0.9686, 0.8176], ["Hf", 0.4106, 0.8157, 0.8839], ["O", 0.828, 0.668, 0.7718], ["O", 0.3348, 0.7141, 0.8042], ["Hf", 0.8864, 0.8306, 0.7435], ["O", 0.9142, 0.4565, 0.8341], ["O", 0.7498, 0.4694, 0.7446], ["O", 0.6446, 0.9161, 0.6999], ["O", 0.9507, 0.1808, 0.7025], ["O", 0.7699, 0.5891, 0.96], ["O", 0.1131, 0.7291, 0.8274], ["Hf", 0.6703, 0.0333, 0.9269], ["Hf", 0.6688, 0.275, 0.7252], ["O", 0.1969, 0.832, 0.9592], ["O", 0.9181, 0.413, 0.7159], ["O", 0.4816, 0.1714, 0.7074], ["O", 0.0292, 0.0182, 0.6485], ["O", 0.3641, 0.1428, 0.9053], ["O", 0.5884, 0.2577, 0.6454], ["O", 0.3075, 0.6462, 0.9605], ["O", 0.3537, 0.5101, 0.7718], ["O", 0.7791, 0.2031, 0.8438], ["O", 0.577, 0.3117, 0.8184], ["B", 0.2291, 0.8536, 0.8332], ["O", 0.3448, 0.1614, 0.9589], ["Hf", 0.8402, 0.0122, 0.6784], ["Hf", 0.0341, 0.8, 0.6803], ["Hf", 0.5122, 0.8347, 0.6651], ["O", 0.1511, 0.3635, 0.6492], ["O", 0.4888, 0.7519, 0.847], ["O", 0.3737, 0.2401, 0.7837], ["Hf", 0.4478, 0.2806, 0.6783], ["B", 0.7961, 0.569, 0.8856], ["O", 0.1441, 0.8017, 0.6474], ["B", 0.1607, 0.0599, 0.661], ["O", 0.923, 0.454, 0.7796], ["O", 0.0957, 0.3675, 0.8097], ["O", 0.3401, 0.5354, 0.7226], ["O", 0.8466, 0.1781, 0.7923]]}, "definitions": "The barrier for holes is the channel's valence edge less the insulator's, and that for electrons is the insulator's conduction edge less the channel's. By our own rule, the glass's valence edge passes over one filled level for every 20 anions, which in oxides usually puts it 0.2 to 0.7 eV under the highest, and with nitrogen can put it further. Its conduction edge passes over up to as many empty levels that are spread over fewer than ten atoms.", "run_times": ["r²SCAN and HSE06 on the channel's crystal (4 atoms): 11 s on 16 vCPUs (Intel Xeon).", "melt, quench and vibrations of the glass with PET-MAD, 6 runs (114 atoms): 2,538 to 2,713 s each on 4 vCPUs (AMD EPYC).", "r²SCAN relaxation of the glass in the DFT code, 6 runs (114 atoms): 170 to 969 s each on 16 vCPUs (AMD EPYC, Intel Xeon).", "levels of the glass in the DFT code, once with HSE06 and twice with dielectric-dependent PBE0, 6 runs (114 atoms): 505 to 909 s each on 16 vCPUs (AMD EPYC, Intel Xeon).", "melt and quench of the insulator on the channel with PET-MAD, 10 runs (291 atoms): 1,188 to 1,873 s each on 16 vCPUs (AMD EPYC).", "r²SCAN relaxation of the stack in the DFT code, 10 runs (381 atoms): 717 to 1,431 s each on 16 vCPUs (Intel Xeon)."]}